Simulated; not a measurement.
{"material": "amorphous SiO₂/largely crystalline HfO₂ with an oxide layer of 50% Ge and 50% In", "family": "dipole layers between amorphous silica and largely crystalline hafnia", "design": {"dopant": "In", "codopant": "Ge", "share": 50}, "added_cations_1e14_per_cm2": {"Ge": 3.63, "In": 3.63}, "method": "Learned potentials made this structure. NEP89 quenched the two films, and PET-MAD relaxed them, and then, with every mass set to 25 u, melted the middle of the stack at 5000 K, held it at 3200 K for 4.5 ps, cooled it to 1400 K in 9 ps and then to 100 K, and relaxed it. r²SCAN at 500 eV (PAW, Γ point, dipole correction) then relaxed it for up to 12 steps, towards 0.12 eV/Å. Atoms tagged 0 stayed where the potentials put them, and those tagged 2 moved as one body. The undoped stacks' and crystalline oxides' values were calculated beforehand in the DFT code, with the same PAW files. A threshold shift is the vacuum step of a blank, which is the same stack with a layer of HfO₂, less this stack's.", "check_against_measurements": "This method missed its check: for six elements, differences between mean shifts were 0.32 V off, where 0.25 was allowed and predicting no change gives 0.44. That supports a large change's direction, and not its size. The other quantities are unchecked. No measured shift was compared for Ge. No measured shift was compared for In.", "limits": "There is no silicon channel, gate metal or fixed charge, and the layer was put at the interface by hand. The potentials have no explicit long-range electrostatics. PET-MAD's energies favour large dipoles more than r²SCAN's do, so it probably exaggerates differences between layers. The slab's free faces can set its gap. The melt's height is fixed by an assumed volume for each oxide, which the added thickness mostly repeats.", "note": "This is one small glass. Its step scatters from glass to glass by 0.6 to 1.2 V, depending on the layer, so only the mean of many is a prediction. A state's shares are as the DFT code divides it among the atoms, and another division would give other shares.", "zero_of_the_shifts": "The blank only adds HfO₂ to HfO₂, which should shift nothing, yet its vacuum step lies 0.26 ± 0.05 V from that of the stack with no layer, for an unknown cause. So the zero of these shifts is unsure by about that much, and those from the blank were mostly more negative than the measured ones. This layer's mean shift is negative from the blank and positive from the stack with no layer, so the calculation doesn't show which way it moves a threshold.", "threshold_shift_of_all_cells_V": {"mean": -0.031, "standard_error": 0.067, "cells": 126, "mean_from_the_stack_with_no_layer": 0.234}, "r2SCAN": {"vacuum_step_hafnia_less_silica_eV": -0.844, "slab_gap_eV": 2.992, "highest_filled_state_shares": {"O": 0.95, "Si": 0.0, "Hf": 0.04, "In": 0.0, "Ge": 0.0}, "lowest_empty_state_shares": {"O": 0.56, "Si": 0.03, "Hf": 0.03, "In": 0.3, "Ge": 0.07}, "threshold_shift_V": -0.446, "largest_force_left_eV_per_angstrom": 0.103, "dopants": {"Ge": {"effective_coordination_number": 3.97, "oxygen_bond_angstrom": 1.768, "share_of_its_oxygens_on_Si": 0.15, "share_of_its_oxygens_on_Hf": 0.62}, "In": {"effective_coordination_number": 4.57, "oxygen_bond_angstrom": 2.101, "share_of_its_oxygens_on_Si": 0.35, "share_of_its_oxygens_on_Hf": 0.53}}, "Si_O_Si_bridges": 44, "oxygens_on_one_Si": 8, "O_O_bonds": 0}, "structure_from_the_learned_potentials": {"cell_angstrom": [10.5, 10.5, 29.0], "elements": "O Si O Si O O O Si Si Si Si O O O O O O O Si O O O O O O O O Si Si O O O Si Si Si Si O O O O O Si O Si Si O O Si O O O Si Si Si O O Si O O O O O O O O O O Si Si O O Si O O O Hf Hf O O O O Hf Hf O O Hf O O O Hf Hf O Hf O O O O O O Hf Hf Hf O Hf Hf O O O O O O O O O Hf Hf Hf O O O O Hf Hf O O O Hf O O Hf O Hf Hf O Hf O O O O Hf O O O O O O In O O O O O O Ge O In O Ge Ge O O Ge O In In O", "tags": "0001110010001000011100110010001011000011000011100001111111001111101111101221112211222212211111211122221112111111111222212222221111212121221222221111111111111111111111", "positions_angstrom": [[5.39, 8.342, 5.791], [2.246, 3.444, 5.874], [2.34, 6.485, 7.859], [2.274, 8.886, 11.472], [9.159, 5.197, 10.66], [6.485, 2.244, 18.139], [1.194, 2.421, 5.157], [0.856, 8.887, 6.373], [7.861, 4.461, 10.055], [4.861, 2.137, 6.489], [2.404, 6.354, 6.23], [0.125, 1.775, 7.482], [9.445, 9.538, 10.494], [1.341, 10.381, 5.936], [5.27, 7.155, 8.106], [6.27, 3.005, 6.501], [5.158, 4.375, 8.349], [3.226, 3.793, 9.905], [1.675, 1.246, 11.096], [5.707, 7.059, 12.469], [3.773, 2.955, 5.582], [7.704, 4.504, 8.385], [5.472, 9.724, 12.959], [3.721, 4.477, 12.442], [3.962, 6.274, 5.861], [1.108, 8.76, 7.97], [2.395, 8.038, 10.106], [6.443, 4.4, 7.354], [5.823, 9.786, 6.404], [7.312, 9.922, 5.815], [7.243, 0.385, 10.195], [1.628, 7.661, 5.634], [6.615, 5.735, 12.578], [5.182, 10.368, 14.441], [0.986, 2.712, 8.462], [5.941, 8.342, 8.962], [6.418, 5.698, 6.362], [5.719, 9.681, 8.033], [2.633, 10.45, 11.172], [2.836, 3.445, 15.842], [4.353, 1.982, 8.04], [0.433, 1.247, 5.978], [5.031, 0.62, 5.931], [8.786, 10.09, 6.368], [10.081, 9.927, 11.94], [5.238, 8.588, 10.428], [3.428, 8.291, 12.408], [1.553, 7.498, 8.872], [9.752, 8.802, 6.105], [9.444, 0.815, 5.516], [1.853, 4.984, 5.539], [2.626, 3.975, 11.414], [0.166, 5.165, 10.124], [5.007, 8.424, 12.042], [9.121, 10.016, 13.207], [2.304, 2.458, 11.956], [6.821, 1.798, 10.856], [8.881, 2.916, 17.359], [0.121, 3.906, 9.109], [8.699, 10.322, 7.984], [7.533, 8.343, 9.247], [6.739, 5.169, 11.034], [6.128, 4.585, 13.608], [0.338, 6.608, 9.436], [1.567, 1.702, 9.564], [2.088, 3.343, 7.473], [1.299, 4.898, 11.258], [8.25, 9.81, 9.455], [4.499, 3.14, 9.171], [7.935, 2.878, 10.413], [5.37, 2.425, 10.38], [5.295, 6.881, 6.504], [5.609, 6.857, 15.468], [7.826, 0.568, 23.839], [7.498, 9.318, 22.026], [4.759, 5.769, 19.751], [7.965, 0.83, 17.694], [0.812, 7.668, 20.194], [10.267, 0.572, 23.788], [4.969, 9.324, 21.829], [4.237, 9.415, 15.314], [2.406, 4.165, 17.716], [1.135, 4.068, 22.314], [2.575, 4.066, 23.841], [5.016, 7.572, 23.788], [8.972, 5.818, 23.414], [6.119, 3.974, 20.15], [7.826, 4.068, 23.843], [2.248, 2.318, 22.027], [10.349, 2.5, 19.749], [7.45, 7.512, 18.559], [7.389, 4.598, 16.102], [7.398, 4.146, 18.475], [6.523, 0.365, 15.181], [2.576, 0.567, 23.84], [10.325, 7.484, 17.899], [9.067, 0.524, 16.044], [0.91, 0.586, 20.176], [7.498, 2.319, 22.027], [3.72, 5.817, 23.416], [3.721, 9.316, 23.414], [6.385, 4.069, 22.316], [8.569, 5.787, 18.305], [10.079, 5.85, 19.69], [9.894, 9.337, 19.633], [2.248, 9.318, 22.026], [3.617, 0.549, 19.86], [3.626, 7.412, 19.875], [8.152, 7.264, 16.2], [8.889, 3.931, 19.839], [0.876, 4.156, 20.318], [6.139, 7.594, 20.198], [3.763, 4.043, 19.166], [4.256, 1.373, 14.403], [5.017, 2.08, 19.589], [1.134, 0.568, 22.315], [8.972, 2.318, 23.416], [10.267, 4.073, 23.785], [10.221, 2.325, 21.83], [8.8, 7.615, 20.061], [7.826, 7.568, 23.84], [1.136, 7.568, 22.312], [8.971, 9.318, 23.415], [2.576, 7.566, 23.839], [10.22, 9.327, 21.829], [10.219, 5.826, 21.829], [4.695, 9.216, 19.706], [3.868, 1.606, 17.563], [9.028, 0.955, 19.333], [4.449, 7.916, 16.611], [2.248, 5.816, 22.026], [2.165, 0.538, 18.429], [6.385, 7.568, 22.315], [3.191, 9.18, 18.052], [6.385, 0.567, 22.314], [7.854, 6.264, 13.574], [7.498, 5.817, 22.028], [10.267, 7.573, 23.785], [6.099, 0.439, 20.096], [3.721, 2.317, 23.416], [4.97, 2.323, 21.832], [5.016, 4.072, 23.787], [5.016, 0.569, 23.787], [4.969, 5.826, 21.831], [10.13, 5.18, 15.796], [0.235, 0.911, 11.729], [4.962, 3.014, 13.103], [0.809, 8.861, 12.161], [1.33, 2.478, 18.265], [9.04, 2.902, 14.372], [1.92, 0.626, 16.13], [3.325, 6.341, 17.291], [0.364, 7.946, 15.29], [9.912, 6.876, 16.297], [6.079, 5.821, 18.271], [0.227, 9.857, 15.926], [8.241, 9.386, 18.269], [3.238, 1.76, 15.896], [8.999, 3.811, 15.814], [6.633, 1.769, 12.492], [5.718, 8.662, 17.942], [7.142, 6.137, 15.198], [0.569, 9.845, 18.022], [1.942, 7.462, 18.458], [8.154, 1.072, 14.094], [1.037, 5.423, 18.255]]}, "structure_after_r2SCAN": {"cell_angstrom": [10.5, 10.5, 29.0], "elements": "O Si O Si O O O Si Si Si Si O O O O O O O Si O O O O O O O O Si Si O O O Si Si Si Si O O O O O Si O Si Si O O Si O O O Si Si Si O O Si O O O O O O O O O O Si Si O O Si O O O Hf Hf O O O O Hf Hf O O Hf O O O Hf Hf O Hf O O O O O O Hf Hf Hf O Hf Hf O O O O O O O O O Hf Hf Hf O O O O Hf Hf O O O Hf O O Hf O Hf Hf O Hf O O O O Hf O O O O O O In O O O O O O Ge O In O Ge Ge O O Ge O In In O", "tags": "0001110010001000011100110010001011000011000011100001111111001111101111101221112211222212211111211122221112111111111222212222221111212121221222221111111111111111111111", "positions_angstrom": [[5.39, 8.342, 5.791], [2.246, 3.444, 5.874], [2.34, 6.485, 7.859], [2.376, 8.862, 11.426], [9.183, 5.15, 10.671], [6.778, 1.974, 17.764], [1.194, 2.421, 5.157], [0.856, 8.887, 6.373], [7.935, 4.378, 10.008], [4.861, 2.137, 6.489], [2.404, 6.354, 6.23], [0.125, 1.775, 7.482], [9.575, 9.381, 10.337], [1.341, 10.381, 5.936], [5.27, 7.155, 8.106], [6.27, 3.005, 6.501], [5.158, 4.375, 8.349], [3.257, 3.688, 9.936], [1.633, 1.2, 11.096], [5.754, 6.937, 12.318], [3.773, 2.955, 5.582], [7.704, 4.504, 8.385], [5.742, 9.598, 12.81], [3.789, 4.35, 12.436], [3.962, 6.274, 5.861], [1.108, 8.76, 7.97], [2.479, 8.031, 10.05], [6.443, 4.4, 7.354], [5.823, 9.786, 6.404], [7.312, 9.922, 5.815], [7.339, 0.292, 10.21], [1.628, 7.661, 5.634], [6.7, 5.644, 12.408], [5.426, 10.214, 14.288], [0.986, 2.712, 8.462], [5.941, 8.342, 8.962], [6.418, 5.698, 6.362], [5.719, 9.681, 8.033], [2.654, 10.445, 11.155], [3.093, 3.213, 15.509], [4.353, 1.982, 8.04], [0.433, 1.247, 5.978], [5.031, 0.62, 5.931], [8.786, 10.09, 6.368], [10.134, 9.721, 11.821], [5.235, 8.589, 10.386], [3.533, 8.296, 12.379], [1.553, 7.498, 8.872], [9.752, 8.802, 6.105], [9.444, 0.815, 5.516], [1.853, 4.984, 5.539], [2.642, 3.901, 11.441], [0.198, 5.152, 10.148], [5.107, 8.344, 11.979], [9.092, 9.694, 13.012], [2.194, 2.422, 11.978], [6.928, 1.735, 10.801], [9.216, 2.62, 17.03], [0.121, 3.906, 9.109], [8.699, 10.322, 7.984], [7.537, 8.292, 9.211], [6.733, 5.027, 10.897], [6.257, 4.52, 13.492], [0.36, 6.606, 9.474], [1.52, 1.684, 9.573], [2.088, 3.343, 7.473], [1.358, 4.881, 11.247], [8.303, 9.726, 9.424], [4.546, 3.115, 9.18], [8.049, 2.788, 10.31], [5.473, 2.377, 10.336], [5.295, 6.881, 6.504], [5.932, 6.632, 15.197], [8.177, 0.244, 23.436], [7.848, 8.994, 21.622], [5.083, 5.481, 19.354], [8.204, 0.499, 17.392], [1.14, 7.348, 19.809], [10.617, 0.249, 23.385], [5.32, 9.0, 21.426], [4.489, 9.206, 15.085], [2.697, 3.864, 17.418], [1.486, 3.744, 21.911], [2.926, 3.743, 23.438], [5.367, 7.249, 23.384], [9.322, 5.494, 23.011], [6.447, 3.679, 19.768], [8.177, 3.744, 23.44], [2.599, 1.994, 21.623], [10.648, 2.192, 19.352], [7.786, 7.192, 18.17], [7.711, 4.286, 15.755], [7.72, 3.843, 18.112], [6.736, 0.221, 15.069], [2.927, 0.243, 23.437], [10.626, 7.198, 17.544], [9.33, 0.226, 15.756], [1.242, 0.287, 19.788], [7.849, 1.996, 21.624], [4.071, 5.494, 23.012], [4.072, 8.993, 23.011], [6.736, 3.746, 21.912], [8.911, 5.462, 17.912], [10.394, 5.532, 19.306], [10.197, 9.015, 19.258], [2.599, 8.994, 21.623], [3.947, 0.246, 19.492], [3.951, 7.123, 19.523], [8.468, 6.964, 15.874], [9.213, 3.636, 19.487], [1.242, 3.825, 19.891], [6.471, 7.269, 19.803], [4.093, 3.722, 18.822], [4.477, 1.163, 14.147], [5.322, 1.792, 19.209], [1.485, 0.244, 21.912], [9.322, 1.995, 23.013], [10.617, 3.75, 23.382], [10.571, 2.001, 21.427], [9.124, 7.278, 19.687], [8.177, 7.244, 23.437], [1.486, 7.244, 21.909], [9.322, 8.994, 23.012], [2.926, 7.243, 23.435], [10.57, 9.003, 21.426], [10.57, 5.503, 21.426], [5.023, 8.918, 19.338], [4.143, 1.333, 17.204], [9.339, 0.629, 18.978], [4.726, 7.641, 16.299], [2.599, 5.493, 21.623], [2.47, 0.229, 18.082], [6.736, 7.244, 21.911], [3.496, 8.88, 17.704], [6.736, 0.244, 21.911], [8.036, 6.115, 13.254], [7.849, 5.493, 21.625], [10.618, 7.249, 23.382], [6.446, 0.129, 19.656], [4.072, 1.993, 23.013], [5.321, 2.0, 21.429], [5.366, 3.748, 23.384], [5.367, 0.246, 23.383], [5.32, 5.503, 21.428], [10.444, 4.896, 15.395], [0.218, 0.75, 11.72], [5.101, 2.934, 13.048], [0.906, 8.735, 12.086], [1.619, 2.157, 17.867], [9.366, 2.618, 14.045], [2.15, 0.35, 15.772], [3.68, 6.004, 17.021], [0.681, 7.646, 14.95], [10.227, 6.567, 15.947], [6.416, 5.506, 17.882], [0.474, 9.55, 15.603], [8.554, 9.064, 17.916], [3.424, 1.518, 15.591], [9.337, 3.522, 15.491], [6.778, 1.715, 12.427], [6.036, 8.362, 17.579], [7.426, 5.842, 14.907], [0.888, 9.528, 17.664], [2.252, 7.167, 18.088], [8.345, 0.859, 13.898], [1.313, 5.134, 17.833]]}, "run_times": ["melt and quench of 2 cells with the learned potential PET-MAD, 64 runs (166 atoms): 2,093 to 8,731 s each on 4 vCPUs (AMD EPYC, Intel Xeon).", "r²SCAN relaxation, 128 runs (166 atoms): 123 to 1,197 s each on 16 vCPUs (AMD EPYC, Intel Xeon).", "HSE06 single point, 4 runs (166 atoms): 577 to 977 s each on 16 vCPUs (AMD EPYC, Intel Xeon)."]}